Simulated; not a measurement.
{"formula": "RaCu2O2", "space_group": "I4_1/amd", "property": "relaxed structure and formation energy", "method": {"name": "r²SCAN", "program": "dft", "known_error": "On oxides and halides in our tests, it missed measured formation enthalpies by 0.07 eV per atom and volumes by 1% on average."}, "notes": ["A learned potential took the relaxation's first steps, and DFT finished it. No distortion of lower symmetry was looked for, except any that an order of spins or orbitals brings, so the crystal may be unstable against one.", "The values with spin–orbit coupling rest on a further run, with no atom moved. All the others leave it out.", "The hull is built from a list of measured and predicted phases of these elements, in the same method. Most of those were relaxed by a learned potential and then loosely by DFT, which in a few left the potential's cell as it was.", "In our tests the cohesive energies of 22 transition metals missed by 0.4 eV per atom on average, and a compound carries its elements' errors in proportion.", "The formation energy is relative to bcc Ra, fcc Cu and O₂ molecules.", "Our list of phases has no other structure of this formula, so none was compared.", "Nearly all the compounds of Ra from which the hull is built are copies of like elements' compounds, so a missing competing phase is likelier than usual.", "r²SCAN binds monovalent Cu in oxides too weakly against divalent Cu and the metal, by about 0.1 eV for each Cu atom in our test against measurement. So it makes Cu₂O unstable against CuO and Cu, though the real one is stable.", "Radium has no stable isotope, so this crystal is radioactive.", "r²SCAN puts Cu's and Ag's filled d levels too high, so such a compound's gap is typically 0.8 to 1.5 eV too narrow, and can close."], "structure": {"origin_choice": 2, "cell": {"a": 5.858, "c": 10.182}, "sites": [["Ra", "4a", 0, 0.75, 0.125], ["Cu", "8d", 0, 0, 0.5], ["O", "8e", 0, 0.25, 0.1431]], "relaxed_in": "r²SCAN", "before_relaxation": {"source": "a guess, made by putting other elements into another crystal's structure, with its cell estimated from like compounds, by learned potentials and a fit to DFT's volumes", "space_group": "I4_1/amd", "origin_choice": 2, "cell": {"a": 5.872, "c": 10.277}, "sites": [["Ra", "4a", 0, 0.75, 0.125], ["Cu", "8d", 0, 0, 0.5], ["O", "8e", 0, 0.25, 0.1432]]}}, "values": {"formation_energy_eV_per_atom": -1.419, "energy_above_hull_meV_per_atom": 0, "cohesive_energy_eV_per_atom": 4.41, "band_gap_eV": 1.64, "gap_is_direct": true, "least_direct_gap_eV": 1.64, "density_g_per_cm3": 7.32, "volume_Å3_per_atom": 17.47, "magnetic_order": "none", "formation_energy_with_spin_orbit_eV_per_atom": -1.42, "band_gap_with_spin_orbit_eV": 1.61, "least_direct_gap_with_spin_orbit_eV": 1.61, "dimensions_of_bonding": 3, "is_polar": false, "nearest_neighbours_Å": {"Cu–O": 1.82, "Ra–O": 2.73}, "neighbours": {"Ra": "6 O (2 at 2.73 and 4 at 2.93 Å) [RaO₆ octahedron, angles 86 to 94°]", "Cu": "2 O at 1.82 Å (180° apart) and 2 Cu at 2.93 Å", "O": "2 Cu at 1.82 Å (107° apart) and 3 Ra (1 at 2.73 and 2 at 2.93 Å)"}, "shortest_distances_of_other_pairs_Å": {"Ra–Cu": 3.51, "Ra–Ra": 3.88}, "lowest_mixture_of_other_formulas": [{"formula": "RaCuO2", "space_group": "Cmcm", "share_of_atoms": 0.8, "formation_energy_eV_per_atom": -1.75, "structure_is_by_analogy": true}, {"formula": "Cu", "share_of_atoms": 0.2}], "energy_above_that_mixture_meV_per_atom": -19}, "notes_on_the_results": {"notes": ["Through its 6 O, Ra shares edges with 4 Ra, and corners with 4 Ra (Ra–O–Ra 173°). That count leaves out Cu.", "The relaxed crystal is itself among the listed phases, one built by analogy with a form of BaCu₂O₂.", "No moments survive from a start with parallel spins.", "The band gap is direct, at Γ."]}, "run_times": {"relaxation_and_ground_state": ["The learned potential PET-MAD, first guess at the structure, which DFT may not use (10 atoms): 15 s on 4 vCPUs (AMD EPYC).", "r²SCAN single point, 3 runs (10 atoms): from 6 s (32 k-points) to 19 s (245 k-points) on 4 vCPUs, summing to 43 s.", "r²SCAN relaxation (10 atoms, 75 k-points, 7 steps): 33 s on 4 vCPUs (AMD EPYC).", "r²SCAN single point with band energies, 2 runs (10 atoms, 75 k-points): 11 s (bands at 3 k-points) and 12 s (bands at 38 k-points) on 4 vCPUs.", "r²SCAN+SOC single point with band energies (10 atoms, 32 k-points, bands at 7 k-points): 41 s on 4 vCPUs (AMD EPYC).", "Together these used 10 vCPU-minutes."]}}